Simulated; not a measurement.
{"formula": "Sr2GeSe4", "space_group": "Ama2", "property": "lattice thermal conductivity", "of": {"temperature_K": 300}, "method": {"name": "the phonons' Boltzmann equation with three-phonon, four-phonon and isotope scattering, and wave-like tunnelling between branches, on forces from r²SCAN+rVV10", "program": "The DFT code, phono3py 4.13 and FourPhonon 1.3, with our own scripts for the force constants", "known_error": "In our test of r²SCAN near 300 K on 44 crystals that are bonded in three dimensions, it lay typically 13% above single crystals' measured values and 50% above polycrystals', and one in ten was off by a factor of 2."}, "notes": ["The conductivity is a mean over directions, for the perfect lattice as it is at 0 K, whether or not that survives to this temperature.", "The force constants were fitted to the forces in 100 randomly displaced supercells, with Born charges found by perturbation theory with r²SCAN.", "The strongest bonds set the cubic forces' share, which says little of a loosely held atom.", "The carriers' medians are weighted by the heat that each mode carries, and that of the free path needn't be the product of the other two. These medians follow whichever modes still carry the heat, so more scattering can raise them.", "Branches are counted from the lowest at each wavevector.", "The phonons' mesh has 630 wavevectors, and a listed mode's share of the heat is that of all its equivalent wavevectors together. The modes nearest Γ also stand for the longer waves that the mesh misses, so their shares, and those of the lowest frequencies, depend on the mesh. The four-phonon rates are sampled at random, so the lifetime and share of a mode that is scattered mostly that way can be far off.", "Tunnelling between branches is in the conductivity, and is left out of the shares of the heat and of the medians.", "The grains' walls are taken to scatter every phonon. The values by axis within one grain have the bulk crystal's tunnelling.", "An element's sites are numbered in the order in which the structure lists them.", "Wavevectors q are in the reciprocal axes of the conventional cell.", "The remaining notes are on the crystal's structure and ground state.", "The gap in r²SCAN+rVV10 is typically 20 to 30% too narrow, by our tests."], "values": {"conductivity_W_per_m_K": 0.61, "conductivity_by_axis_W_per_m_K": {"a": 0.62, "b": 0.58, "c": 0.61}, "isotopically_pure_conductivity_W_per_m_K": 0.62, "conductivity_in_100_nm_grains_W_per_m_K": 0.54, "conductivity_by_axis_within_one_100_nm_grain_W_per_m_K": {"a": 0.55, "b": 0.52, "c": 0.56}, "frequency_below_which_heat_is_carried_in_100_nm_grains_cm-1": {"50%": 43, "90%": 144}, "percent_of_heat_by_the_lowest_three_branches_in_100_nm_grains": 47, "lattice_thermal_diffusivity_mm2_per_s": 0.44, "isochoric_heat_capacity_MJ_per_m3_K": 1.38, "heat_carriers": {"median_free_path_nm": 5.7, "median_speed_km_per_s": 1.5, "median_lifetime_ps": 3.9, "percent_of_heat_capacity_that_carries_half_the_heat": 1.2}, "frequency_below_which_heat_is_carried_cm-1": {"50%": 34, "90%": 133}, "percent_of_heat_by_frequency_cm-1": {"0 to 20": 25, "20 to 40": 29, "40 to 60": 15, "60 to 80": 9, "80 to 100": 5, "100 to 120": 5, "120 to 140": 3, "140 to 160": 2, "160 to 180": 4, "over 180": 3}, "percent_of_heat_by_branch": {"1": 16, "2": 23, "3": 15, "4": 6, "5": 4, "6": 4, "7 to 42": 32}, "modes_that_carry_the_most_heat": [{"branch": 3, "at": "q = (0, 1/5, 0)", "equivalent_wavevectors": 2, "frequency_cm-1": 20, "speed_km_per_s": 3.1, "lifetime_ps": 16, "percent_of_heat": 2.7}, {"branch": 2, "at": "q = (1/7, 0, 0)", "equivalent_wavevectors": 2, "frequency_cm-1": 9, "speed_km_per_s": 2.0, "lifetime_ps": 60, "percent_of_heat": 2.7}, {"branch": 3, "at": "q = (1/7, 0, 1/9)", "equivalent_wavevectors": 4, "frequency_cm-1": 25, "speed_km_per_s": 3.4, "lifetime_ps": 10, "percent_of_heat": 2.5}, {"branch": 1, "at": "q = (1/7, 0, 0)", "equivalent_wavevectors": 2, "frequency_cm-1": 9, "speed_km_per_s": 1.9, "lifetime_ps": 57, "percent_of_heat": 2.4}, {"branch": 3, "at": "q = (1/7, 1/5, 0)", "equivalent_wavevectors": 4, "frequency_cm-1": 25, "speed_km_per_s": 3.1, "lifetime_ps": 9.7, "percent_of_heat": 2.4}, {"branch": 3, "at": "q = (1/7, 1/5, 1/9)", "equivalent_wavevectors": 8, "frequency_cm-1": 31, "speed_km_per_s": 2.9, "lifetime_ps": 6.2, "percent_of_heat": 2.3}, {"branch": 2, "at": "q = (1/7, 1/5, 1/9)", "equivalent_wavevectors": 8, "frequency_cm-1": 18, "speed_km_per_s": 1.9, "lifetime_ps": 13, "percent_of_heat": 2.0}, {"branch": 2, "at": "q = (0, 1/5, 1/9)", "equivalent_wavevectors": 4, "frequency_cm-1": 16, "speed_km_per_s": 2.0, "lifetime_ps": 18, "percent_of_heat": 1.8}], "heat_capacity_weighted_anharmonic_linewidth_percent_of_frequency": 3.6, "cubic_forces_at_classical_thermal_displacements_percent_of_harmonic": 19, "four_phonon_percent_of_heat_carrying_phonons_scattering": 15, "tunnelling_percent_of_conductivity": 28}, "structure": {"cell": {"a": 10.277, "b": 10.537, "c": 7.426}, "sites": [["Sr", "4a", 0, 0, 0], ["Sr", "4b", 0.25, 0.1921, 0.4456], ["Ge", "4b", 0.25, 0.2749, 0.9635], ["Se", "4b", 0.25, 0.0763, 0.8119], ["Se", "4b", 0.25, 0.4312, 0.7342], ["Se", "8c", 0.0605, 0.2828, 0.1435]], "relaxed_in": "r²SCAN+rVV10", "starting_structure": "a measured one from the Crystallography Open Database"}, "ground_state": {"method": "r²SCAN+rVV10", "program": "dft", "energy_above_hull_meV_per_atom": 0, "magnetic_order": "none"}, "notes_on_the_results": {"notes": ["The conductivity would be 22% higher without four-phonon scattering, and unchanged in the relaxation-time approximation.", "Our own correction for the longest sound waves, which phono3py's mesh samples poorly, gives 9% of the conductivity.", "Tunnelling isn't calculated again for the mean values without four-phonon scattering, with one isotope of each element and in grains, but is held at 0.17 W/(m K).", "By the fitted force constants, the lowest optical mode at Γ is 39 cm⁻¹, with 64% of its kinetic energy on Sr (35% on Sr2 and 29% on Sr1) and 36% on Se (26% on Se3); and the lowest mode of the waves that double the cell, at q = (0, 1/2, 1/2), is 27 cm⁻¹, with 65% of its kinetic energy on Sr (36% on Sr2 and 29% on Sr1) and 35% on Se (21% on Se3). Under 40 cm⁻¹ the fit can be off by tens of cm⁻¹, and can hide a weak instability.", "A separate calculation of its harmonic spectrum, by frozen waves, found no imaginary mode at its own wavevectors."]}, "run_times": {"this_property": ["Drawing of randomly displaced supercells: 2 s on 4 vCPUs (AMD EPYC).", "r²SCAN+rVV10 single point, 104 runs: from 13 s (42 atoms, 6 k-points) to 71 s (70 atoms, 12 k-points) on 16 vCPUs (AMD EPYC), summing to 45 min.", "r²SCAN DFPT permittivity and Born charges with their ground state (14 atoms, 48 k-points, further k-points of its own for the field's response): 40 s on 16 vCPUs (AMD EPYC).", "phono3py and FourPhonon, phonon Boltzmann transport with three-phonon scattering and randomly sampled four-phonon processes, after a fit of force constants to given forces (14 atoms, 630 three-phonon q-points): 5.1 min on 16 vCPUs (AMD EPYC).", "Together these used 14 vCPU-hours."]}}